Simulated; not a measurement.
{"formula": "Sr2Ca(BO3)2", "space_group": "C2/m", "property": "band gap under pressure", "method": {"name": "r²SCAN, from cells of slightly less and more volume with the shape and atoms relaxed, at 0 K", "program": "dft", "known_error": "In our tests of r²SCAN on nine mostly stiff crystals without moments, the gap's dE/d ln V was on average 1.0 eV from the measured one and its dE/dP 7 meV per GPa, though a soft crystal's error per GPa can be many times that."}, "notes": ["The remaining notes are on the crystal's structure and ground state.", "The gap in r²SCAN is typically 20 to 30% too narrow, by our tests."], "structure": {"cell": {"a": 9.281, "b": 5.287, "c": 6.437, "beta": 119.08}, "sites": [["Sr", "4i", 0.2048, 0, 0.6831], ["Ca", "2a", 0, 0, 0], ["B", "4i", 0.4513, 0, 0.2524], ["O", "4i", 0.2827, 0, 0.1508], ["O", "8j", 0.0387, 0.2752, 0.2984]], "relaxed_in": "r²SCAN", "starting_structure": "a calculated one, made by putting other elements into a structure from the Materials Project or the Crystallography Open Database and relaxing it with the learned potential PET-OMat"}, "values": {"gap_slope_with_pressure_meV_per_GPa": 36.6, "gap_slope_with_log_volume_eV": -3.52, "least_direct_gap_slope_with_log_volume_eV": -3.63, "hydrostatic_bulk_modulus_GPa": 96.3}, "ground_state": {"method": "r²SCAN", "program": "dft", "energy_above_hull_meV_per_atom": 4, "band_gap_eV": 4.59, "magnetic_order": "none"}, "notes_on_the_results": {"notes": ["With 2% less and more volume (steps of 0.02 in ln V), and the shape and atoms relaxed, the pressure changes by +2.02 and −1.83 GPa, which is a bulk modulus of 96.3 GPa. Each 1% of volume changes a by 0.24%, b by 0.24% and c by 0.49%, and the angles too.", "The r²SCAN gap changes by +69 meV when squeezed and by −72 meV when stretched, so dE/d ln V is −3.52 eV and dE/dP is 36.6 meV per GPa.", "The least direct gap changes by +71 meV when squeezed and by −74 meV when stretched, so its dE/d ln V is −3.63 eV and its dE/dP is 37.7 meV per GPa."]}, "run_times": {"this_property": ["r²SCAN relaxation in a fixed cell, 7 runs (11 atoms, 288 k-points): from 9 s (2 steps) to 14 s (5 steps) on 16 vCPUs (AMD EPYC), summing to 83 s.", "r²SCAN single point with band energies, 3 runs (11 atoms, bands at 73 k-points): from 11 s to 14 s (both of those: 72 k-points) on 4 vCPUs (AMD EPYC), summing to 36 s.", "Together these used 25 vCPU-minutes."]}}